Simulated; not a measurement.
{"formula": "Sc3Ir4Al", "space_group": "Pmmm", "property": "orbital make-up of the electronic states", "method": {"name": "r²SCAN, with Löwdin's projections of the states", "program": "our DFT code", "known_error": "In our tests on 61 crystals, our DFT code and VASP agreed within 0.05 eV on a centre and 1 point on a share nine times in ten, but another choice of orbitals often changes a share by 10 to 60% of itself, and typically moves a centre by 0.1 eV, or by 0.3 for an early metal's d and 0.7 for a metal's p."}, "notes": ["Our DFT code projects the states on free atoms' orbitals, made orthogonal by Löwdin's method, and our own script averages over energy, so counts and shares are approximate.", "A shell's centre is the mean energy of the middle 80% of its filled states, over all its element's atoms, and its marks are the means around their 10% and 90% points. Its count includes its share of the bonds, so a formally empty shell has one too.", "Energies are from the Fermi level, and states are counted down to −12 eV, or −17 for Sc 3d and Al 3p. A shell may have gaps between its marks, so its centre is a mean and needn't be a level. Weight in a distant band can pull a mark far out, and the centre too.", "Densities of states are of both spins, and are converged to about 5%, except beside narrow peaks and in dips. Those at the Fermi level are averaged over about 0.1 eV, so beside a steep edge they take in its tail.", "The rest of the states lies in shells that aren't named, such as most elements' outer s, or in no orbital, as between the atoms. Most metals' empty p shells aren't projected on, so their neighbours' counts and shares take in part of that weight.", "The d shell of Sc is wide enough to take in part of the neighbours' states, so its weight in the filled states and at the Fermi level can be too high.", "These states are calculated without spin–orbit coupling, which would split Ir 5d."], "structure": {"cell": {"a": 3.178, "b": 4.454, "c": 8.899}, "sites": [["Sc", "1a", 0, 0, 0], ["Sc", "2r", 0, 0.5, 0.2562], ["Ir", "1f", 0.5, 0.5, 0], ["Ir", "1h", 0.5, 0.5, 0.5], ["Ir", "2s", 0.5, 0, 0.2611], ["Al", "1c", 0, 0, 0.5]], "relaxed_in": "r²SCAN", "starting_structure": "a calculated one from the Alexandria database"}, "values": {"filled_shells": {"Sc 3d": {"electrons_per_atom": 1.9, "centre_eV": -3.29, "lower_mark_eV": -5.3, "upper_mark_eV": -1.1}, "Ir 5d": {"electrons_per_atom": 8.1, "centre_eV": -3.35, "lower_mark_eV": -5.0, "upper_mark_eV": -1.9}, "Al 3p": {"electrons_per_atom": 2.3, "centre_eV": -4.42, "lower_mark_eV": -7.2, "upper_mark_eV": -1.3}}, "states_at_the_fermi_level_per_eV_per_atom": 0.089, "mean_states_per_eV_per_atom_in_ranges_from_the_fermi_level": {"−1.5 to 0 eV": 0.27, "−0.3 to 0 eV": 0.082, "0 to 0.3 eV": 0.18, "0 to 1.5 eV": 0.56}, "shares_at_the_fermi_level_percent": {"Ir 5d": 67, "Sc 3d": 13, "Al 3p": 6, "the rest": 14}, "states_at_the_fermi_level_per_eV_per_atom_of_its_element": {"Sc 3d": 0.031, "Ir 5d": 0.12, "Al 3p": 0.044}}, "ground_state": {"method": "r²SCAN", "program": "our DFT code", "energy_above_hull_meV_per_atom": 26, "magnetic_order": "none"}, "notes_on_the_results": {"notes": ["Within 1.5 eV of the Fermi level the density of states, per eV and atom and averaged over about 0.1 eV, is highest (0.80) at +0.50 eV. Within 1.5 eV of the Fermi level it is lowest (0.047) at −0.05 eV."]}, "run_times": {"this_property": ["Our DFT code, r²SCAN single point with density of states (8 atoms, 352 k-points, 2,520-point k-mesh for the density of states): 23 s on 16 vCPUs (AMD EPYC)."]}}